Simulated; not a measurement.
{"reaction": "ZrCl3(O2CH) → ZrHCl3 + CO2", "what": "β-Hydride elimination from O2CH in trichloro(formato)zirconium, in the gas", "ligands": {"O2CH": "formato"}, "about": "Each species is calculated as one uncharged molecule in vacuum, in its lowest form found, whatever its form in a real solid, liquid or vapour. Molecules are chosen to fill series, and some have never been made.", "series": ["β-Hydride elimination from O2CH in MCl3(O2CH), in the gas", "β-Hydride elimination from X in ZrCl3X, in the gas"], "method": {"program": "The DFT code, in Gaussian basis sets, with all electrons and scalar relativity (X2C).", "structures": "Shapes, conformers and spins were searched with the learned potential OrbMol-v2. The lowest few of each spin were then relaxed in PBE0-D3(BJ), which also gave the harmonic vibrations. That used x2c-TZVPPall on C and H, and the energies' basis on other atoms.", "energies": "Single points on those structures, each with a search for lower electronic states, in x2c-TZVPPall (quadruple zeta from K on) with added diffuse functions, and with no counterpoise correction. Open shells are unrestricted, and so is a singlet where that lowers it. Each species has the spin that is lowest in ωB97M-V, which is the main method. ωB97M(2) is a double hybrid.", "CCSD(T)": "On restricted Hartree–Fock orbitals, in x2c-TZVPPall, plus MP2's change on going to x2c-QZVPPall with added diffuse functions. Hf to Hg instead have cc-pwCVTZ-PP and cc-pwCVQZ-PP, with core potentials. The valence is correlated, with any shells just under it, and the rest is frozen. It isn't extrapolated to a complete basis.", "thermal_terms": "An ideal gas at 1 bar, of rigid rotors with PBE0-D3(BJ)'s unscaled harmonic vibrations. The entropy of modes under about 100 cm⁻¹ is damped by Grimme's formula. Only one conformer counts, so entropies and free energies of floppy molecules are rough. All the methods share these terms, and the spin–orbit shift.", "charges_and_bond_orders": "Intrinsic charges and spin populations come from the DFT code's own form of intrinsic atomic orbitals, and bond orders are Wiberg–Mayer indices in similar orbitals.", "spin_orbit_coupling": "Its shift is that of self-consistent two-component PBE0, in a triple-zeta basis with spin–orbit core potentials on heavy atoms. A light degenerate radical has its first-order lowering instead, and a free F, Cl or Br atom has its hydride's shift plus that lowering (an atom's from the DFT code's built-in PBE atom)."}, "check_against_measurements": "This kind of step is unchecked, as the check had no such case. On 16 measured enthalpies of reductive elimination (of H2, CH4, SiH4 or a halogen, mostly from groups 13 and 14), ωB97M-V is off by a mean of 11 kJ/mol (3.7%), and passes the marks that were set beforehand.", "check_of_the_search": "Of 139 random reactions that were searched again, with 2.5 times the effort and other random starts, 0 of 263 species and 2 of 32 saddles came out over 4 kJ/mol lower. The largest fall in a barrier was 41 kJ/mol (13%). The reaction enthalpies moved by a mean of 0.1 kJ/mol (0.04%). That leaves out 1 whose repeat hadn't ended.", "products_less_reactants": {"enthalpy_at_298_K_kJ_per_mol": {"ωB97M-V": 177.5, "PBE0-D3(BJ)": 176.6, "r²SCAN-D4": 177.8, "ωB97M(2)": 177.9, "CCSD(T)": 179.5}, "agreement": "The 5 values agree on its sign. They span 3 kJ/mol, or 2% of ωB97M-V's.", "its_parts_kJ_per_mol": {"ωB97M-V electronic energy": 192.4, "spin–orbit shift": -0.1, "PBE0-D3(BJ) zero-point energy": -15.8, "heating to 298 K": 1.0}, "PBE0-D3(BJ)_entropy_at_298_K_J_per_mol_K": 142, "ωB97M-V_Gibbs_energy_at_1_bar_kJ_per_mol": {"298 K": 135, "500 K": 105, "700 K": 75}, "D3(BJ)_dispersion's_part_of_PBE0's_value_kJ_per_mol": 8.5}, "barrier": {"path": "One step, in the reactant's spin, in which a hydrogen moves from the ligand's β carbon to the centre, through a four-membered ring. No other mechanism was searched, and one may be faster.", "search": "It's the lowest found in 16 tries with the learned potential OrbMol-v2, refined in PBE0-D3(BJ). It was followed downhill to both sides in PBE0-D3(BJ) too.", "check_against_measurements": "This reaction counts as unchecked, as the check had too few cases like it. A check on 9 measured activation energies (of β-hydride elimination from alkyls of B, Al and Ga, and of the decay of SiH4, Si2H6 and GeH4) missed its marks, as only 5 gave a saddle in PBE0. With ωB97M-V added for such saddles, 9 of the same cases give one, and ωB97M-V is off by a mean of 10 kJ/mol (6.3%), and most on Si2H6, whose saddle lies under its products. Its changes between like molecules are 83% off, and too few are clear for a verdict.", "notes": ["In enthalpy the saddle lies below the separate products, so parting those takes more than this barrier."], "from_the_separate_reactants_to_the_saddle_without_tunnelling": {"enthalpy_at_298_K_kJ_per_mol": {"ωB97M-V": 173.6, "PBE0-D3(BJ)": 168.2, "r²SCAN-D4": 163.6, "ωB97M(2)": 174.0, "CCSD(T)": 177.4}, "agreement": "The 5 values agree on its sign. They span 14 kJ/mol, or 8% of ωB97M-V's.", "its_parts_kJ_per_mol": {"ωB97M-V electronic energy": 187.4, "spin–orbit shift": 0.0, "PBE0-D3(BJ) zero-point energy": -13.3, "heating to 298 K": -0.5}, "PBE0-D3(BJ)_entropy_at_298_K_J_per_mol_K": -3, "ωB97M-V_Gibbs_energy_at_1_bar_kJ_per_mol": {"298 K": 174, "500 K": 175, "700 K": 175}, "D3(BJ)_dispersion's_part_of_PBE0's_value_kJ_per_mol": -0.4}, "saddle_in_PBE0-D3(BJ)": {"imaginary_wavenumber_cm⁻¹": 269, "breaking": [{"bond": "C–H", "length_Å": 1.867, "order": 0.16}, {"bond": "Zr–O", "length_Å": 2.319, "order": 0.29}], "forming": [{"bond": "Zr–H", "length_Å": 1.884, "order": 0.64}], "moving_hydrogen's_intrinsic_charge_e": -0.26, "centre's_intrinsic_charge_e": 1.25, "atoms_Å": "Zr 0.000 0.000 0.000; Cl 0.728 -1.860 -1.195; Cl -0.812 1.463 -1.608; Cl 1.579 1.231 1.188; O -0.222 -1.371 1.858; C -1.381 -1.259 2.124; O -2.404 -1.375 2.638; H -1.739 -0.080 0.721"}}, "rates": {"method": "Transition-state theory for this one path, with no tunnelling or recrossing. It's capped where the step or its reverse would outrun the collisions of hard spheres 5 Å across. It's the forward rate alone, in the high-pressure limit, so a small molecule at a reactor's pressure can be far slower, and a surface far faster. The rates aren't checked against measurements, and an error of 10 kJ/mol changes one 8-fold at 300 °C. The methods share their entropies, whose error can be tenfold too, and isn't in the spread.", "200 °C": {"log10_of_the_rate_per_s": {"ωB97M-V": -6.3, "PBE0-D3(BJ)": -5.7, "r²SCAN-D4": -5.2, "ωB97M(2)": -6.3, "CCSD(T)": -6.7}, "spread_across_methods_in_powers_of_ten": 1.5, "in_ωB97M-V": {"set_by": "the saddle", "ΔH_kJ_per_mol": 173, "log10_of_the_prefactor_of_exp(−ΔH/RT)_per_s": 12.8}}, "300 °C": {"log10_of_the_rate_per_s": {"ωB97M-V": -2.9, "PBE0-D3(BJ)": -2.4, "r²SCAN-D4": -2.0, "ωB97M(2)": -2.9, "CCSD(T)": -3.2}, "spread_across_methods_in_powers_of_ten": 1.3, "in_ωB97M-V": {"set_by": "the saddle", "ΔH_kJ_per_mol": 173, "log10_of_the_prefactor_of_exp(−ΔH/RT)_per_s": 12.9}}, "400 °C": {"log10_of_the_rate_per_s": {"ωB97M-V": -0.5, "PBE0-D3(BJ)": 0.0, "r²SCAN-D4": 0.3, "ωB97M(2)": -0.5, "CCSD(T)": -0.8}, "spread_across_methods_in_powers_of_ten": 1.1, "in_ωB97M-V": {"set_by": "the saddle", "ΔH_kJ_per_mol": 173, "log10_of_the_prefactor_of_exp(−ΔH/RT)_per_s": 13.0}}}, "species": [{"species": "ZrCl3(O2CH)", "name": "trichloro(formato)zirconium", "formula": "CHCl3O2Zr", "spin": "singlet", "starts_relaxed": {"by the learned potential": 24, "by DFT, until clearly higher": 3}, "in_PBE0-D3(BJ)": {"bonds_to_the_centre": [{"ligand": "Cl", "count": 2, "distances_Å": {"Zr–Cl": 2.321}, "bond_order": 1.06, "relaxed_force_constant_N_per_m": 235, "ligand's_intrinsic_charge_e": -0.32}, {"ligand": "Cl", "count": 1, "distances_Å": {"Zr–Cl": 2.333}, "bond_order": 1.03, "relaxed_force_constant_N_per_m": 234, "ligand's_intrinsic_charge_e": -0.34}, {"ligand": "O2CH", "count": 1, "binds": "by 2 of its 2 possible donor atoms", "distances_Å": {"Zr–O": [2.172, 2.229]}, "sum_of_those_bonds'_orders": 0.85, "ligand's_intrinsic_charge_e": -0.44}], "angles_degrees": {"Cl–Zr–Cl": [103, 113], "Cl–Zr–O": [88, 94, 120, 121, 147], "O–Zr–O": [59]}, "centre's_charge_e": {"intrinsic": 1.41, "Bader": 2.48}, "dipole_moment_D": 2.96, "highest_filled_level_eV": -9.28, "orbital_gap_eV": 6.61, "zero_point_energy_kJ_per_mol": 72.2, "entropy_at_298_K_J_per_mol_K": 418, "strongest_harmonic_infrared_bands_[cm⁻¹,km/mol]": [[399, 127], [410, 100], [428, 143], [1426, 161], [1599, 205]], "atoms_Å": "Zr 0.000 0.000 0.000; Cl 0.547 -2.059 -0.920; Cl -0.820 1.505 -1.565; Cl 2.072 0.899 0.584; O -0.580 0.164 2.086; C -1.727 -0.324 1.853; O -2.019 -0.656 0.680; H -2.445 -0.449 2.671"}}, {"species": "ZrHCl3", "name": "trichlorohydridozirconium", "formula": "HCl3Zr", "spin": "singlet", "starts_relaxed": {"by the learned potential": 16, "by DFT, until clearly higher": 3}, "in_PBE0-D3(BJ)": {"bonds_to_the_centre": [{"ligand": "H", "count": 1, "distances_Å": {"Zr–H": 1.824}, "bond_order": 0.87, "relaxed_force_constant_N_per_m": 175, "ligand's_intrinsic_charge_e": -0.27}, {"ligand": "Cl", "count": 3, "distances_Å": {"Zr–Cl": 2.316}, "bond_order": 1.07, "relaxed_force_constant_N_per_m": 245, "ligand's_intrinsic_charge_e": -0.32}], "angles_degrees": {"Cl–Zr–Cl": [113, 114], "Cl–Zr–H": [105]}, "centre's_charge_e": {"intrinsic": 1.24, "Bader": 2.3}, "dipole_moment_D": 0.15, "highest_filled_level_eV": -9.16, "orbital_gap_eV": 6.48, "zero_point_energy_kJ_per_mol": 25.2, "entropy_at_298_K_J_per_mol_K": 346, "strongest_harmonic_infrared_bands_[cm⁻¹,km/mol]": [[384, 12], [397, 59], [504, 295], [1745, 245]], "atoms_Å": "Zr 0.000 0.000 0.000; H 0.435 -1.769 0.099; Cl 0.145 0.534 -2.249; Cl 1.575 1.089 1.302; Cl -2.151 0.147 0.848"}}, {"species": "CO2", "name": "carbon dioxide", "formula": "CO2", "smiles": "O=C=O", "spin": "singlet"}], "run_times": ["search over shapes, conformers and spins, with the learned potential OrbMol-v2, 3 runs (3 to 8 atoms): 7 to 32 s each on 4 vCPUs (AMD EPYC).", "PBE0-D3(BJ) relaxations and vibrations, in the DFT code, 3 runs (3 to 8 atoms): 24 to 460 s each on 4 vCPUs (AMD EPYC).", "single points in four functionals, with PBE0's charges and bond orders, in the DFT code, 4 runs (3 to 8 atoms): 18 to 128 s each on 4 vCPUs (AMD EPYC).", "PBE0 single points without and with spin–orbit coupling, in the DFT code, 4 runs (3 to 8 atoms): 4 to 20 s each on 4 vCPUs (AMD EPYC).", "CCSD(T) in a triple-zeta basis, and MP2 in a quadruple-zeta one, in the DFT code, 2 runs (8 atoms): 78 to 89 s each on 16 vCPUs (AMD EPYC).", "CCSD(T) in a triple-zeta basis, and MP2 in a quadruple-zeta one, in the DFT code (5 atoms): 27 s on 8 vCPUs (AMD EPYC).", "CCSD(T) in a triple-zeta basis, and MP2 in a quadruple-zeta one, in the DFT code (3 atoms): 6 s on 4 vCPUs (AMD EPYC).", "search for the saddle point, with the learned potential OrbMol-v2 (8 atoms): 94 s on 4 vCPUs (AMD EPYC).", "PBE0-D3(BJ) saddle search and vibrations, in the DFT code (8 atoms): 754 s on 4 vCPUs (AMD EPYC)."]}